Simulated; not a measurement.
{"formula": "Pd2SnAs", "space_group": "P2_1/c", "property": "Bader charges", "method": {"name": "r²SCAN, with Bader's analysis of the density", "program": "our DFT code", "known_error": "In our tests on over 100 crystals, our DFT code's and VASP's mean charges of an element differed by 0.01 e in the median, and by about 0.3 e at most, in perchlorates, where our DFT code's match a calculation with all the electrons."}, "notes": ["Sites are numbered by element in the order of the structure's list, and are given only where an element's atoms differ by 0.05 e or more.", "A Bader charge is not an oxidation state: in a salt it's usually smaller, and in an alloy it also counts how the atoms share the space.", "Our own script averages the atoms' charges, and gives any maximum of the density on a bond between two like atoms of a non-metal or metalloid to those atoms.", "Electrons between the atoms, as in an electride, count as an atom's unless the density has a maximum there.", "The values leave out spin–orbit coupling."], "values": {"mean_charges_e": {"Pd": -0.32, "Sn": 0.64, "As": 0.0}, "charges_of_unlike_sites_e": {"Pd1": -0.23, "Pd2": -0.41}, "mean_basin_volumes_Å3": {"Pd": 17.9, "Sn": 19.7, "As": 18.1}}, "structure": {"cell": {"a": 7.801, "b": 6.584, "c": 5.732, "beta": 89.99}, "sites": [["Pd", "4e", 0.1087, 0.204, 0.4954], ["Pd", "4e", 0.3508, 0.7206, 0.0108], ["Sn", "4e", 0.3793, 0.0992, 0.2161], ["As", "4e", 0.1232, 0.571, 0.2971]], "relaxed_in": "r²SCAN", "starting_structure": "a calculated one from the Alexandria database"}, "ground_state": {"method": "r²SCAN", "program": "our DFT code", "energy_above_hull_meV_per_atom": 47, "magnetic_order": "none"}, "run_times": {"this_property": ["Our DFT code, r²SCAN single point with Bader charges (16 atoms, 280 k-points): 19 s on 16 vCPUs (AMD EPYC)."]}}